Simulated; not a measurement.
{"formula": "CaNb2O6", "space_group": "C2/m", "property": "Seebeck coefficient against doping and temperature", "of": {"carriers": "holes"}, "method": {"name": "Boltzmann equation at a constant relaxation time, on r²SCAN's bands with spin–orbit coupling", "program": "The DFT code and BoltzTraP2 26.3.1", "known_error": "In our only tests with gaps over 1 eV in r²SCAN, on three oxides and TiCoSb, whose gaps reach 2.2 eV, it fell short of all 14 measured coefficients, typically by a third."}, "notes": ["BoltzTraP2 interpolated the bands from 238 k-points that symmetry leaves distinct, and misses further points near the edges by about 1 meV.", "Each mass is that of one parabolic band with as many holes and the same conductivity or Seebeck coefficient.", "The values without an axis are for grains of all orientations side by side. In so low a symmetry the axes are the conductivity's principal ones, which are found anew at each doping and temperature.", "While one sign of carrier conducts, the coefficient depends on how the relaxation time changes with energy, and not on its length. The second set of values has scattering in proportion to the density of states, which in doped crystals missed measurements by more, nearly always falling short, and sometimes had the wrong sign.", "Doping only moves the Fermi level in the static crystal's bands, which is crude at 10²¹ per cm³. Phonon drag and polarons are left out, and whether the crystal can be so doped or so heated isn't calculated.", "The remaining notes are on the crystal's structure and ground state.", "In a wide-gap oxide of Ti, V, Nb, Ta, Mo or W, the gap in r²SCAN is typically 0 to 15% below the measured edge of absorption, by our tests."], "caution": "Some of these results are doubtful; see the notes after them.", "structure": {"cell": {"a": 9.99, "b": 3.816, "c": 7.229, "beta": 115.86}, "sites": [["Ca", "2a", 0, 0, 0], ["Nb", "4i", 0.1799, 0, 0.6305], ["O", "4i", 0.0182, 0, 0.6888], ["O", "4i", 0.2994, 0, 0.432], ["O", "4i", 0.3377, 0, 0.8804]], "relaxed_in": "r²SCAN", "starting_structure": "a calculated one from the Alexandria database"}, "values": {"net_doping_per_cm3": [1e+18, 1e+19, 1e+20, 1e+21], "seebeck_coefficient_microvolt_per_K": {"300 K": [642, 444, 252, 108], "600 K": [777, 579, 383, 205], "900 K": [849, 650, 453, 262]}, "seebeck_coefficient_with_scattering_by_density_of_states_microvolt_per_K": {"300 K": [579, 382, 189, 22], "600 K": [685, 487, 290, 104], "900 K": [755, 557, 359, 167]}, "seebeck_coefficient_by_axis_microvolt_per_K": {"best conducting": {"300 K": [637, 440, 247, 95], "600 K": [762, 564, 368, 190], "900 K": [835, 637, 439, 249]}, "second": {"300 K": [646, 448, 256, 114], "600 K": [779, 581, 385, 204], "900 K": [840, 641, 444, 250]}, "third": {"300 K": [695, 499, 314, 211], "600 K": [888, 690, 493, 306], "900 K": [946, 748, 550, 353]}}, "conductivity_over_relaxation_time_1e18_per_ohm_m_s": {"300 K": [0.015, 0.15, 1.5, 11], "600 K": [0.0085, 0.085, 0.83, 7.0], "900 K": [0.0056, 0.056, 0.55, 5.1]}, "conductivity_over_relaxation_time_by_axis_1e18_per_ohm_m_s": {"best conducting": {"300 K": [0.028, 0.28, 2.7, 19], "600 K": [0.014, 0.14, 1.4, 12], "900 K": [0.0089, 0.089, 0.88, 8.0]}, "second": {"300 K": [0.016, 0.16, 1.5, 12], "600 K": [0.0092, 0.092, 0.91, 7.8], "900 K": [0.006, 0.06, 0.59, 5.5]}, "third": {"300 K": [0.0014, 0.014, 0.14, 1.5], "600 K": [0.0017, 0.017, 0.17, 1.8], "900 K": [0.0018, 0.018, 0.18, 1.9]}}, "fermi_level_below_the_valence_band_top_eV": {"300 K": [-0.13, -0.07, -0.01, 0.08], "600 K": [-0.34, -0.22, -0.1, 0.03], "900 K": [-0.59, -0.41, -0.23, -0.05]}, "conductivity_mass_in_electron_masses": {"300 K": [1.9, 1.9, 1.9, 2.6], "600 K": [3.3, 3.3, 3.4, 4.0], "900 K": [5.0, 5.0, 5.1, 5.5]}, "seebeck_mass_in_electron_masses": {"300 K": [3.2, 3.2, 3.2, 3.9], "600 K": [4.5, 4.5, 4.5, 5.0], "900 K": [5.2, 5.2, 5.2, 5.4]}, "highest_power_factor_over_relaxation_time_1e10_W_per_m_K2_s": {"300 K": 12, "600 K": 30, "900 K": 35}, "doping_at_that_power_factor_per_cm3": {"300 K": 1e+21, "600 K": 1e+21, "900 K": 1e+21}, "seebeck_coefficient_at_that_power_factor_microvolt_per_K": {"300 K": 108, "600 K": 205, "900 K": 262}, "gap_of_these_bands_eV": 4.18}, "ground_state": {"method": "r²SCAN", "program": "dft", "energy_above_hull_meV_per_atom": 16, "magnetic_order": "none"}, "notes_on_the_results": {"notes": ["The bands have a gap of 4.18 eV, against a gap of 4.18 eV without spin–orbit coupling.", "Within 0.3 eV of their top, the valence bands have maxima at the zone-boundary point k = (1, 0, 0) (one valley) and at a point near k = (0.86, 0.34, 0.08) (2 valleys, 0.16 eV lower). Here k is in the reciprocal axes of the conventional cell. Valleys with a barrier of under 15 meV between them count as one.", "The highest power factor is sought among the dopings of 10¹⁷ to 10²¹ per cm³ that give the coefficient the carriers' own sign, and leave the Fermi level within 0.5 eV of the gap. At 300, 600 and 900 K it is still rising at one of those limits.", "The remaining notes are on the crystal's structure and ground state.", "The crystal lies 16 meV per atom above another structure of this formula, a measured one (COD 9000191) in space group Pbcn."]}, "run_times": {"this_property": ["r²SCAN+SOC single point with band energies, 2 runs (9 atoms, 72 k-points): 8 s (bands at 104 k-points) and 18 s (bands at 166 k-points) on 16 vCPUs (AMD EPYC).", "BoltzTraP2, band interpolation and Boltzmann transport (9 atoms, 12 bands, 238 irreducible k-points): 8 s on 4 vCPUs (Intel Xeon).", "BoltzTraP2, band interpolation and search for valleys (9 atoms, 12 bands, 238 irreducible k-points): 4 s on 4 vCPUs (Intel Xeon).", "Together these used 7.7 vCPU-minutes."]}}